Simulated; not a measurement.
{"formula": "C9H6DyN3O7", "space_group": "P-1", "property": "refractive index and optical absorption", "method": {"name": "r²SCAN+rVV10 by independent particles, moved to HSE06's gap, without excitons, local fields, phonons or spin–orbit coupling", "program": "our DFT code"}, "notes": ["Local fields would lower the index and the absorption most for light polarised perpendicular to its layers. In our tests on four layered semiconductors, that index less the one within the layers was 0.2 to 0.6 too high, so a large birefringence may be half the real one, and a small one many times too small or of the wrong sign. The 4f electrons of Dy are held in the core, so every transition from or to them is missing, and the real crystal can absorb light below these onsets.", "The onsets share the error of HSE06's gap. In our tests on six semiconductors with 4f electrons in the core, HSE06's gap was narrower than the measured one, mostly an edge of absorption, by 0.35 eV on average and by up to 0.6.", "The remaining notes are on the crystal's structure and ground state.", "Dy is calculated as trivalent, with its 4f electrons held in the core, so their moment and levels are left out. Its PAW file is pslibrary's, regenerated with an added f projector that was set by agreement with VASP.", "The gap in r²SCAN+rVV10 is usually too narrow, but the 4f levels that are left out, above all Pr's and Tb's, can really lie inside a wide gap, and make the real one narrower still."], "values": {"refractive_index_at_long_wavelengths": 1.81, "electronic_permittivity": 3.27, "refractive_index_at_589_nm": 1.87, "refractive_index_at_589_nm_by_polarisation": {"at 9° from a": 1.63, "at 40° from c": 1.93, "at 31° from b": 2.03}, "birefringence_at_long_wavelengths": 0.335, "birefringence_at_589_nm": 0.394, "abbe_number": 15, "onset_of_direct_absorption_at_1_per_μm_eV": 3.26, "onset_above_band_gap_eV": 0.02, "onset_of_direct_absorption_at_10_per_μm_eV": 3.39, "direct_absorption_at_589_nm_per_μm": 0, "efficiency_of_an_ideal_solar_cell_0.5_μm_thick_by_direct_absorption_percent": 2.5}, "structure": {"cell": {"a": 6.988, "b": 7.724, "c": 10.147, "alpha": 92.06, "beta": 101.42, "gamma": 102.42}, "sites": [["Dy", "2i", 0.2141, 0.206, 0.0772], ["C", "2i", 0.0554, 0.8799, 0.2356], ["C", "2i", 0.0912, 0.5501, 0.9732], ["C", "2i", 0.1516, 0.7525, 0.4906], ["C", "2i", 0.1675, 0.0041, 0.3492], ["C", "2i", 0.2116, 0.9421, 0.4769], ["C", "2i", 0.3052, 0.0649, 0.5873], ["C", "2i", 0.3125, 0.292, 0.433], ["C", "2i", 0.3527, 0.2429, 0.5653], ["C", "2i", 0.4982, 0.0487, 0.9348], ["O", "2i", 0.0083, 0.9405, 0.1184], ["O", "2i", 0.0711, 0.684, 0.9109], ["O", "2i", 0.1844, 0.6814, 0.5994], ["O", "2i", 0.246, 0.4881, 0.9974], ["O", "2i", 0.4044, 0.1702, 0.9212], ["O", "2i", 0.4117, 0.0036, 0.1484], ["O", "2i", 0.474, 0.6105, 0.8081], ["N", "2i", 0.0003, 0.7103, 0.2503], ["N", "2i", 0.0528, 0.6539, 0.3747], ["N", "2i", 0.2229, 0.1768, 0.3268], ["H", "2i", -0.0133, 0.5224, 0.3809], ["H", "2i", 0.339, 0.0205, 0.6873], ["H", "2i", 0.3535, 0.43, 0.4114], ["H", "2i", 0.3794, 0.6603, 0.7449], ["H", "2i", 0.4185, 0.3426, 0.6494], ["H", "2i", 0.3975, 0.5545, 0.8731]], "relaxed_in": "r²SCAN+rVV10", "starting_structure": "a measured one from the Crystallography Open Database"}, "ground_state": {"method": "r²SCAN+rVV10", "program": "our DFT code", "energy_above_hull_meV_per_atom": 174, "magnetic_order_without_4f_moments": "none"}, "notes_on_the_results": {"notes": ["Every transition is moved up by 0.86 eV, which makes the least direct gap 3.26 eV, as in HSE06. That is also its band gap, to within 0.02 eV.", "The transition across r²SCAN+rVV10's least direct gap, at Γ, is weak: its Kane energy 2|p|²/m is 0.17 eV, as a mean over polarisations. The first transition at that point whose mean Kane energy is 1 eV or more lies 2.22 eV higher.", "Some polarisation reaches 1 per μm at 3.26 eV, and at 4.02 eV all of them do, a spread of 0.76 eV. The first polarisation lies at 43° from c and the last at 16° from a, 52° apart.", "Up to 10 eV, the mean ε₂, smoothed, has peaks of 1.9 at 3.9 eV, 2.8 at 5.5 eV and 3.7 at 6.0 eV.", "The remaining notes are on the crystal's structure and ground state.", "Its volume ends 5% smaller than in the measured structure from which it began. The calculation leaves out thermal and zero-point expansion."], "on_the_method": {"known_error": "We have no test with 4f electrons held in the core, and in our tests on 54 other crystals with direct gaps over 1.2 eV, it missed the refractive index measured below the gap by 3% on average."}}, "run_times": {"this_property": ["Our DFT code, HSE06 single point with band energies (52 atoms, 24 k-points, bands at 4 k-points): 5.8 min on 32 vCPUs (AMD EPYC).", "Our DFT code, r²SCAN+rVV10 single point with independent-particle optics, 2 runs (52 atoms, 40 k-points): 46 s (1 k-point for the optics, 78 empty bands) and 8.2 min (136 empty bands) on 16 vCPUs (AMD EPYC).", "Together these used 5.5 vCPU-hours."]}}